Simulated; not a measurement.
{"series": "Core levels after adsorption of SiF2 on Si(100)", "what_changes": "how the surface is ended", "about": "These values are gathered from the members' own records, and the series may have further members that aren't given here. A pair of members is compared in the methods that have both. The methods disagree on it if two put it in opposite orders, each by more than any stated margin, and it's otherwise too close to tell if one is within that margin. Signs are counted likewise. A percentage is null where the mean size is within the margin. Agreement between methods doesn't show that they're right.", "quantities": [{"quantity": "Si 2p3/2 binding energy from the clean face's vacuum level, in eV", "methods_and_checks": ["Plane-wave PAW DFT in VASP 6.6.1, as the difference of total energies with and without a core hole, corrected on a surface for the hole's periodic images. Each functional takes the same structure, which r²SCAN+rVV10 in our DFT code relaxed, mostly from a learned potential's proposal. Each element's binding energies are tied to one measured line, so the functionals' agreement on their size shows little, and it's their changes between members that test them. The runs have a frozen core, and on our test molecules r²SCAN's 2p shifts of Al, Si, P and S were on average 6 to 7% larger than all-electron PySCF's, by up to 0.6 eV, and some metals' were off by as large a share or more. A small shift whose initial- and final-state parts nearly cancel can be off by a larger one. A member with unlike atoms of an element gives the sort that its note names. Unless the quantity names an element, that atom can be of another element from one member to the next, as the one that binds comes first. Outside metals each face has its own zero, its vacuum level, so a change of binding energy between faces includes that of their potentials, and spectra wouldn't show it as it stands. Members can differ in their site and coverage, and their own records have the known errors."], "members": [{"member": "bare Si(100), with buckled dimers (p(2×2))", "note": "2p3/2 of Si in SiF2, bonded to 2 F, and to 2 Si of the surface; its sort is unchecked against measurements", "r²SCAN": 106.56, "HSE06": 106.64, "PBEsol": 106.43}, {"member": "Si(100)-(2×1), with one OH and one H on each dimer, and every OH on the same side of the row", "note": "2p3/2 of Si in SiF2, bonded to 2 F, and to O of the surface; its sort is unchecked against measurements", "r²SCAN": 106.58, "HSE06": 106.72, "PBEsol": 106.51}], "agreement": {"margin": 0.1, "all methods": {"on_each_member's_sign": {"agree": 2, "disagree": 0}, "on_each_pair's_order": {"agree": 0, "disagree": 0, "too_close_to_tell": 1}}, "HSE06 against r²SCAN": {"on_each_member's_sign": {"agree": 2, "disagree": 0}, "on_each_pair's_order": {"agree": 0, "disagree": 0, "too_close_to_tell": 1}, "mean_difference": 0.11, "mean_absolute_difference_as_percent_of_the_mean_size": 0.1, "mean_absolute_difference_in_changes_between_members_as_percent_of_their_mean_size": null}, "PBEsol against r²SCAN": {"on_each_member's_sign": {"agree": 2, "disagree": 0}, "on_each_pair's_order": {"agree": 0, "disagree": 0, "too_close_to_tell": 1}, "mean_difference": -0.1, "mean_absolute_difference_as_percent_of_the_mean_size": 0.1, "mean_absolute_difference_in_changes_between_members_as_percent_of_their_mean_size": null}}}, {"quantity": "shift from free SiF2's Si bonded to 2 F, in eV", "methods_and_checks": ["Plane-wave PAW DFT in VASP 6.6.1, as the difference of total energies with and without a core hole, corrected on a surface for the hole's periodic images. Each functional takes the same structure, which r²SCAN+rVV10 in our DFT code relaxed, mostly from a learned potential's proposal. Each element's binding energies are tied to one measured line, so the functionals' agreement on their size shows little, and it's their changes between members that test them. The runs have a frozen core, and on our test molecules r²SCAN's 2p shifts of Al, Si, P and S were on average 6 to 7% larger than all-electron PySCF's, by up to 0.6 eV, and some metals' were off by as large a share or more. A small shift whose initial- and final-state parts nearly cancel can be off by a larger one. A member with unlike atoms of an element gives the sort that its note names. Unless the quantity names an element, that atom can be of another element from one member to the next, as the one that binds comes first. Outside metals each face has its own zero, its vacuum level, so a change of binding energy between faces includes that of their potentials, and spectra wouldn't show it as it stands. Members can differ in their site and coverage, and their own records have the known errors."], "members": [{"member": "bare Si(100), with buckled dimers (p(2×2))", "note": "2p3/2 of Si in SiF2, bonded to 2 F, and to 2 Si of the surface; counted from free SiF2's Si bonded to 2 F; its sort is unchecked against measurements", "r²SCAN": -3.64, "HSE06": -3.72, "PBEsol": -3.76}, {"member": "Si(100)-(2×1), with one OH and one H on each dimer, and every OH on the same side of the row", "note": "2p3/2 of Si in SiF2, bonded to 2 F, and to O of the surface; counted from free SiF2's Si bonded to 2 F; its sort is unchecked against measurements", "r²SCAN": -3.62, "HSE06": -3.64, "PBEsol": -3.68}], "agreement": {"margin": 0.1, "all methods": {"on_each_member's_sign": {"agree": 2, "disagree": 0}, "on_each_pair's_order": {"agree": 0, "disagree": 0, "too_close_to_tell": 1}}, "HSE06 against r²SCAN": {"on_each_member's_sign": {"agree": 2, "disagree": 0}, "on_each_pair's_order": {"agree": 0, "disagree": 0, "too_close_to_tell": 1}, "mean_difference": -0.05, "mean_absolute_difference_as_percent_of_the_mean_size": 1.4, "mean_absolute_difference_in_changes_between_members_as_percent_of_their_mean_size": null}, "PBEsol against r²SCAN": {"on_each_member's_sign": {"agree": 2, "disagree": 0}, "on_each_pair's_order": {"agree": 0, "disagree": 0, "too_close_to_tell": 1}, "mean_difference": -0.09, "mean_absolute_difference_as_percent_of_the_mean_size": 2.5, "mean_absolute_difference_in_changes_between_members_as_percent_of_their_mean_size": null}}}, {"quantity": "F 1s binding energy from the clean face's vacuum level, in eV", "methods_and_checks": ["Plane-wave PAW DFT in VASP 6.6.1, as the difference of total energies with and without a core hole, corrected on a surface for the hole's periodic images. Each functional takes the same structure, which r²SCAN+rVV10 in our DFT code relaxed, mostly from a learned potential's proposal. Each element's binding energies are tied to one measured line, so the functionals' agreement on their size shows little, and it's their changes between members that test them. The runs have a frozen core, and on our test molecules r²SCAN's 2p shifts of Al, Si, P and S were on average 6 to 7% larger than all-electron PySCF's, by up to 0.6 eV, and some metals' were off by as large a share or more. A small shift whose initial- and final-state parts nearly cancel can be off by a larger one. A member with unlike atoms of an element gives the sort that its note names. Unless the quantity names an element, that atom can be of another element from one member to the next, as the one that binds comes first. Outside metals each face has its own zero, its vacuum level, so a change of binding energy between faces includes that of their potentials, and spectra wouldn't show it as it stands. Members can differ in their site and coverage, and their own records have the known errors."], "members": [{"member": "bare Si(100), with buckled dimers (p(2×2))", "note": "1s of F in SiF2, bonded to Si; its sort is unchecked against measurements", "r²SCAN": 691.0, "HSE06": 690.9, "PBEsol": 690.91}, {"member": "Si(100)-(2×1), with one OH and one H on each dimer, and every OH on the same side of the row", "note": "1s of F in SiF2, bonded to Si; its sort is unchecked against measurements", "r²SCAN": 689.84, "HSE06": 689.74, "PBEsol": 689.77}], "agreement": {"margin": 0.1, "all methods": {"on_each_member's_sign": {"agree": 2, "disagree": 0}, "on_each_pair's_order": {"agree": 1, "disagree": 0}}, "HSE06 against r²SCAN": {"on_each_member's_sign": {"agree": 2, "disagree": 0}, "on_each_pair's_order": {"agree": 1, "disagree": 0}, "mean_difference": -0.1, "mean_absolute_difference_as_percent_of_the_mean_size": 0.0, "mean_absolute_difference_in_changes_between_members_as_percent_of_their_mean_size": 0.0}, "PBEsol against r²SCAN": {"on_each_member's_sign": {"agree": 2, "disagree": 0}, "on_each_pair's_order": {"agree": 1, "disagree": 0}, "mean_difference": -0.08, "mean_absolute_difference_as_percent_of_the_mean_size": 0.0, "mean_absolute_difference_in_changes_between_members_as_percent_of_their_mean_size": 1.7}}}, {"quantity": "shift from free SiF2's F bonded to Si, in eV", "methods_and_checks": ["Plane-wave PAW DFT in VASP 6.6.1, as the difference of total energies with and without a core hole, corrected on a surface for the hole's periodic images. Each functional takes the same structure, which r²SCAN+rVV10 in our DFT code relaxed, mostly from a learned potential's proposal. Each element's binding energies are tied to one measured line, so the functionals' agreement on their size shows little, and it's their changes between members that test them. The runs have a frozen core, and on our test molecules r²SCAN's 2p shifts of Al, Si, P and S were on average 6 to 7% larger than all-electron PySCF's, by up to 0.6 eV, and some metals' were off by as large a share or more. A small shift whose initial- and final-state parts nearly cancel can be off by a larger one. A member with unlike atoms of an element gives the sort that its note names. Unless the quantity names an element, that atom can be of another element from one member to the next, as the one that binds comes first. Outside metals each face has its own zero, its vacuum level, so a change of binding energy between faces includes that of their potentials, and spectra wouldn't show it as it stands. Members can differ in their site and coverage, and their own records have the known errors."], "members": [{"member": "bare Si(100), with buckled dimers (p(2×2))", "note": "1s of F in SiF2, bonded to Si; counted from free SiF2's F bonded to Si; its sort is unchecked against measurements", "r²SCAN": -2.21, "HSE06": -2.21, "PBEsol": -2.3}, {"member": "Si(100)-(2×1), with one OH and one H on each dimer, and every OH on the same side of the row", "note": "1s of F in SiF2, bonded to Si; counted from free SiF2's F bonded to Si; its sort is unchecked against measurements", "r²SCAN": -3.37, "HSE06": -3.38, "PBEsol": -3.44}], "agreement": {"margin": 0.1, "all methods": {"on_each_member's_sign": {"agree": 2, "disagree": 0}, "on_each_pair's_order": {"agree": 1, "disagree": 0}}, "HSE06 against r²SCAN": {"on_each_member's_sign": {"agree": 2, "disagree": 0}, "on_each_pair's_order": {"agree": 1, "disagree": 0}, "mean_difference": -0.005, "mean_absolute_difference_as_percent_of_the_mean_size": 0.2, "mean_absolute_difference_in_changes_between_members_as_percent_of_their_mean_size": 0.9}, "PBEsol against r²SCAN": {"on_each_member's_sign": {"agree": 2, "disagree": 0}, "on_each_pair's_order": {"agree": 1, "disagree": 0}, "mean_difference": -0.08, "mean_absolute_difference_as_percent_of_the_mean_size": 2.9, "mean_absolute_difference_in_changes_between_members_as_percent_of_their_mean_size": 1.7}}}]}